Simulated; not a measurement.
{"formula": "BaAuAmSe3", "space_group": "Cmcm", "property": "relaxed structure and formation energy", "method": {"name": "r²SCAN+rVV10", "program": "dft", "known_error": "On compounds of Pa to Cm in our tests, with or without rVV10, it missed over 50 measured formation enthalpies by 0.07 to 0.08 eV per atom and 147 volumes by 2.2% on average."}, "notes": ["DFT took every step of the relaxation. No distortion of lower symmetry was looked for, except any that an order of spins or orbitals brings, so the crystal may be unstable against one.", "The values with spin–orbit coupling rest on a further run, with no atom moved and the spins started along c. All the others leave it out. With Pa to Cm we haven't tested the coupling's effect on the formation energy against measurement, and it can differ much between functionals and between programs.", "The hull is built from a list of measured and predicted phases of these elements, in the same method. Most of those were relaxed by a learned potential and then loosely by DFT, which in a few left the potential's cell as it was.", "In our tests the cohesive energies of 22 transition metals missed by 0.4 eV per atom on average, and a compound carries its elements' errors in proportion.", "In our tests the cohesive energies of Th to Cm missed by up to 1 eV per atom.", "The density takes Am's mass number as 243.", "The states at the Fermi level are averaged over about 0.1 eV.", "A label such as Se1 counts that element's sites, in the structure's order.", "Our list of phases has no other structure of this formula, so none was compared.", "Nearly all the compounds of Am from which the hull is built are copies of like elements' compounds, so a missing competing phase is likelier than usual.", "A partly filled 5f shell has several states in r²SCAN, and a calculation can end in one that is up to 0.1 eV per atom above the lowest, with another gap and another ranking of the magnetic orders. In our tests against measurement, r²SCAN bound trivalent americium too weakly, by about 0.8 eV for each Am atom, and tetravalent by 0.4. So it can make americium divalent where it really isn't.", "The moments on americium are the spins alone, without the orbital moment. In trivalent americium, the usual kind, the orbital moment cancels the spin, so americium may really have no moment.", "Americium has no stable isotope, so this crystal is radioactive.", "r²SCAN puts the filled 5f levels of americium too high and the empty ones too low, which can close a gap, and then makes its magnetic order unreliable.", "r²SCAN+rVV10 can give a metal moments that are too large, or that the real one lacks, and can choose the wrong order."], "values": {"formation_energy_eV_per_atom": -1.596, "energy_above_hull_meV_per_atom": 0, "cohesive_energy_eV_per_atom": 4.39, "band_gap_eV": 0.0, "states_at_fermi_level_per_eV_per_atom": 0.57, "unenhanced_sommerfeld_coefficient_mJ_per_K2_per_mol_of_atoms": 1.35, "density_g_per_cm3": 8.34, "volume_Å3_per_atom": 27.01, "magnetic_order": "ferromagnetic", "kind_of_order_is_decided_in_this_method": true, "net_moment_μB_per_formula_unit": 6.0, "formation_energy_with_spin_orbit_eV_per_atom": -1.608, "band_gap_with_spin_orbit_eV": 0.0, "states_at_fermi_level_with_spin_orbit_per_eV_per_atom": 0.65, "dimensions_of_bonding": 3, "is_polar": false, "nearest_neighbours_Å": {"Au–Se": 2.59, "Am–Se": 2.9, "Ba–Se": 3.24}, "neighbours": {"Ba": "8 Se (2 at 3.24, 4 at 3.37 and 2 at 3.60 Å)", "Au": "4 Se (2 at 2.59 and 2 at 2.67 Å) and 4 Am at 3.46 Å [AuSe₄ tetrahedron]", "Am": "6 Se (2 at 2.90 and 4 at 2.98 Å) and 4 Au at 3.46 Å [AmSe₆ octahedron, angles 85 to 95°]", "Se1": "2 Au at 2.67 Å, 2 Am at 2.90 Å and 2 Ba at 3.24 Å", "Se2": "1 Au at 2.59 Å, 2 Am at 2.98 Å and 3 Ba (2 at 3.37 and 1 at 3.60 Å)"}, "shortest_distances_of_other_pairs_Å": {"Ba–Au": 3.72}, "lowest_mixture_of_other_formulas": [{"formula": "Am3Se4", "space_group": "I-43d", "share_of_atoms": 0.389, "formation_energy_eV_per_atom": -2.002, "structure_is_by_analogy": true}, {"formula": "BaSe", "space_group": "Fm-3m", "share_of_atoms": 0.333, "formation_energy_eV_per_atom": -2.395, "structure_is_from": "the Materials Project"}, {"formula": "AuSe", "space_group": "C2/m", "share_of_atoms": 0.222, "formation_energy_eV_per_atom": -0.088, "structure_is_from": "the Materials Project"}, {"formula": "Au", "share_of_atoms": 0.056}], "energy_above_that_mixture_meV_per_atom": 0}, "structure": {"cell": {"a": 4.25, "b": 14.242, "c": 10.71}, "sites": [["Ba", "4c", 0, 0.2494, 0.25], ["Au", "4c", 0, 0.5353, 0.25], ["Am", "4a", 0, 0, 0], ["Se", "4c", 0, 0.9214, 0.25], ["Se", "8f", 0, 0.3588, 0.5532]], "relaxed_in": "r²SCAN+rVV10", "before_relaxation": {"source": "a guess, made by putting other elements into another crystal's structure, with its cell estimated from like compounds, by learned potentials and a fit to DFT's volumes", "space_group": "Cmcm", "cell": {"a": 4.312, "b": 14.218, "c": 10.955}, "sites": [["Ba", "4c", 0, 0.2481, 0.25], ["Au", "4c", 0, 0.532, 0.25], ["Am", "4a", 0, 0, 0], ["Se", "4c", 0, 0.9189, 0.25], ["Se", "8f", 0, 0.3604, 0.5569]]}}, "notes_on_the_results": {"notes": ["Through its 8 Se, Ba shares faces with 2 Ba, edges with 4 Ba, 3 Au and 6 Am, and corners with 4 Au and 4 Am. Through its 4 Se, Au shares edges with 3 Ba and 4 Am, and corners with 4 Ba and 2 Au (Au–Se–Au 105°). Through its 6 Se, Am shares edges with 6 Ba, 4 Au and 2 Am, and corners with 4 Ba and 2 Am (Am–Se–Am 135°).", "The formation energy is relative to bcc Ba, fcc Au, double hcp Am (antiferromagnetic in r²SCAN+rVV10, unlike the real metal) and trigonal Se.", "The relaxed crystal is itself among the listed phases, one built by analogy with a form of BaGdAuSe₃."]}, "run_times": {"relaxation_and_ground_state": ["r²SCAN+rVV10 single point (12 atoms, 48 k-points, spin-polarised): 2.1 min on 4 vCPUs (AMD EPYC).", "r²SCAN+rVV10 single point, 16 runs (spin-polarised): from 42 s (12 atoms, 144 k-points, light settings) to 8.4 min (48 atoms, 48 k-points, light settings) on 16 vCPUs (Intel Xeon), summing to 45 min.", "r²SCAN+rVV10 relaxation (12 atoms, 108 k-points, spin-polarised, 6 steps): 2.4 min on 16 vCPUs (Intel Xeon).", "r²SCAN+rVV10 single point with band energies, 2 runs (12 atoms, 288 k-points, spin-polarised): 64 s (bands at 4 k-points) and 4.5 min (bands at 150 k-points) on 16 vCPUs.", "r²SCAN+rVV10 single point with density of states (12 atoms, 81 k-points, 648-point k-mesh for the density of states, spin-polarised): 2.1 min on 16 vCPUs (Intel Xeon).", "r²SCAN+rVV10+SOC single point with density of states (12 atoms, 81 k-points, 648-point k-mesh for the density of states): 12 min on 16 vCPUs (Intel Xeon).", "Together these used 18 vCPU-hours."]}}